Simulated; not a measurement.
{"formula": "LaAuO3", "space_group": "Pbcm", "property": "phonon spectrum", "method": {"name": "harmonic phonons by finite displacements in r²SCAN", "program": "The DFT code for the forces and phonopy 4.13 for the interpolation, with our own scripts for the force constants and sums", "known_error": "In our tests of r²SCAN on insulators without moments, the highest optical frequency at Γ, without any longitudinal shift, was typically 1.3% from the measured one (91 crystals) and the entropy at 298 K 1.2% (62), with nine in ten within about 6 and 4%, but one soft polar mode was 30% too low."}, "notes": ["The force constants are from frozen waves at 12 distinct wavevectors, on a superlattice that is at least 11 Å across.", "The LO–TO splitting is from Born charges and ε∞ found by perturbation theory with r²SCAN.", "The optical frequencies at Γ are without the shift of the longitudinal modes.", "The sums over the modes are given whether or not the crystal survives to each temperature, and leave out anharmonicity and thermal expansion.", "An instability between the calculated wavevectors could be missed, as could a weak one to a uniform strain.", "The Debye temperature is that of a Debye spectrum with the same mean frequency, and can lie far from the usual one, which rests on the sound waves.", "The dispersion's lines are in the reciprocal axes of the conventional cell, and run from Γ up to the wave that doubles the primitive cell. A point with * is interpolated, which is least sure for the lowest branches, and can make a real mode imaginary. At ζ = 0 the longitudinal modes have their shift for that direction.", "Wavevectors q are in the reciprocal axes of the conventional cell.", "The values leave out spin–orbit coupling.", "The remaining notes are on the crystal's structure and ground state.", "In our tests on compounds of Rh, Ir, Pd, Pt or Au with oxygen or a halogen, the gap in r²SCAN was typically 30 to 50% narrower than HSE06's, which may itself be too wide."], "structure": {"cell": {"a": 4.045, "b": 13.111, "c": 5.705}, "sites": [["La", "4d", 0.235, 0.0818, 0.25], ["Au", "4d", 0.428, 0.8295, 0.25], ["O", "4c", 0.3311, 0.25, 0], ["O", "8e", 0.2438, 0.5795, 0.5061]], "relaxed_in": "r²SCAN", "starting_structure": "a measured one from the Crystallography Open Database"}, "values": {"has_imaginary_modes": false, "highest_frequency_cm-1": 682, "optical_frequencies_at_gamma_cm-1": [55, 61, 66, 66, 88, 98, 106, 108, 109, 109, 112, 122, 126, 133, 134, 143, 154, 164, 170, 172, 176, 182, 211, 248, 254, 267, 272, 278, 288, 312, 320, 322, 322, 337, 340, 356, 364, 366, 381, 417, 440, 442, 444, 474, 480, 562, 583, 584, 602, 609, 616, 617, 641, 643, 654, 655, 664], "highest_longitudinal_frequency_at_gamma_cm-1": 682, "frequencies_at_zone_boundary_cm-1": {"q = (0, 1/2, 0)": [30, 30, 33, 33, 55, 55, 86, 86, 91, 91, 108, 108, 116, 116, 126, 126, 142, 142, 148, 148, 172, 172, 173, 173, 200, 200, 251, 251, 276, 276, 278, 278, 317, 317, 320, 320, 355, 355, 358, 358, 378, 378, 441, 441, 447, 447, 477, 477, 569, 569, 597, 597, 616, 616, 642, 642, 654, 654, 664, 664], "q = (1/2, 0, 0)": [55, 69, 78, 79, 84, 87, 106, 108, 109, 109, 110, 112, 115, 123, 127, 127, 128, 145, 147, 148, 178, 181, 182, 182, 197, 232, 236, 243, 267, 274, 282, 285, 306, 316, 327, 338, 343, 348, 352, 356, 391, 399, 417, 430, 433, 434, 489, 490, 559, 579, 587, 591, 606, 617, 618, 622, 638, 645, 646, 670], "q = (1/2, 1/2, 0)": [67, 67, 78, 78, 78, 78, 105, 105, 111, 111, 114, 114, 120, 120, 126, 126, 139, 139, 145, 145, 179, 179, 190, 190, 204, 204, 240, 240, 277, 277, 280, 280, 311, 311, 336, 336, 348, 348, 350, 350, 392, 392, 427, 427, 434, 434, 489, 489, 566, 566, 600, 600, 604, 604, 618, 618, 638, 638, 664, 664], "q = (0, 0, 1/2)": [71, 71, 74, 74, 90, 90, 91, 91, 92, 92, 94, 94, 117, 117, 120, 120, 145, 145, 152, 152, 173, 173, 183, 183, 251, 251, 255, 255, 258, 258, 283, 283, 322, 322, 322, 322, 335, 335, 340, 340, 379, 379, 390, 390, 458, 458, 460, 460, 581, 581, 592, 592, 629, 629, 633, 633, 650, 650, 663, 663], "q = (0, 1/2, 1/2)": [72, 72, 72, 72, 88, 88, 88, 88, 97, 97, 97, 97, 118, 118, 118, 118, 148, 148, 148, 148, 179, 179, 179, 179, 252, 252, 252, 252, 270, 270, 270, 270, 322, 322, 322, 322, 338, 338, 338, 338, 385, 385, 385, 385, 459, 459, 459, 459, 587, 587, 587, 587, 631, 631, 631, 631, 656, 656, 656, 656], "q = (1/2, 0, 1/2)": [75, 75, 75, 75, 82, 82, 101, 101, 108, 108, 120, 120, 131, 131, 132, 132, 141, 141, 145, 145, 172, 172, 176, 176, 232, 232, 247, 247, 278, 278, 279, 279, 320, 320, 322, 322, 351, 351, 352, 352, 404, 404, 408, 408, 461, 461, 461, 461, 574, 574, 593, 593, 618, 618, 626, 626, 630, 630, 636, 636], "q = (1/2, 1/2, 1/2)": [78, 78, 78, 78, 89, 89, 89, 89, 115, 115, 115, 115, 129, 129, 129, 129, 146, 146, 146, 146, 174, 174, 174, 174, 238, 238, 238, 238, 279, 279, 279, 279, 321, 321, 321, 321, 351, 351, 351, 351, 406, 406, 406, 406, 461, 461, 461, 461, 582, 582, 582, 582, 624, 624, 624, 624, 633, 633, 633, 633]}, "dispersion_cm-1": {"(ζ, 0, 0)": {"ζ = 0": [0, 0, 0, 55, 61, 66, 67, 88, 100, 105, 109, 109, 112, 122, 126, 129, 133, 134, 143, 154, 164, 170, 173, 176, 182, 211, 248, 254, 267, 272, 288, 312, 320, 322, 322, 337, 340, 355, 364, 366, 368, 381, 417, 440, 442, 447, 474, 494, 562, 583, 584, 602, 609, 616, 617, 641, 643, 655, 664, 682], "ζ = 1/4": [45, 46, 55, 71, 74, 77, 84, 98, 105, 112, 112, 118, 119, 122, 124, 129, 140, 152, 153, 156, 161, 162, 166, 179, 180, 221, 245, 248, 270, 274, 286, 296, 313, 319, 323, 338, 340, 353, 355, 361, 383, 397, 416, 426, 437, 438, 485, 492, 560, 581, 586, 600, 604, 616, 618, 632, 640, 651, 652, 676], "ζ = 1/2": [55, 69, 78, 79, 84, 87, 106, 108, 109, 109, 110, 112, 115, 123, 127, 127, 128, 145, 147, 148, 178, 181, 182, 182, 197, 232, 236, 243, 267, 274, 282, 285, 306, 316, 327, 338, 343, 348, 352, 356, 391, 399, 417, 430, 433, 434, 489, 490, 559, 579, 587, 591, 606, 617, 618, 622, 638, 645, 646, 670]}, "(0, ζ, 0)": {"ζ = 0": [0, 0, 0, 55, 61, 66, 67, 88, 98, 105, 107, 109, 109, 115, 122, 126, 133, 134, 154, 164, 169, 170, 172, 176, 182, 211, 248, 254, 272, 274, 278, 288, 312, 320, 322, 322, 337, 355, 364, 366, 371, 381, 440, 442, 444, 451, 474, 480, 562, 583, 584, 602, 616, 617, 641, 642, 654, 655, 664, 664], "ζ = 1/4*": [15, 17, 27, 45, 49, 75, 77, 78, 94, 103, 105, 109, 114, 115, 123, 127, 134, 139, 150, 158, 170, 172, 172, 175, 189, 208, 248, 253, 274, 275, 277, 284, 314, 319, 320, 321, 344, 356, 361, 363, 373, 380, 441, 442, 445, 450, 475, 479, 564, 576, 591, 601, 616, 617, 641, 642, 654, 655, 664, 664], "ζ = 1/2": [30, 30, 33, 33, 55, 55, 86, 86, 91, 91, 108, 108, 116, 116, 126, 126, 142, 142, 148, 148, 172, 172, 173, 173, 200, 200, 251, 251, 276, 276, 278, 278, 317, 317, 320, 320, 355, 355, 358, 358, 378, 378, 441, 441, 447, 447, 477, 477, 569, 569, 597, 597, 616, 616, 642, 642, 654, 654, 664, 664]}, "(0, 0, ζ)": {"ζ = 0": [0, 0, 0, 55, 61, 66, 67, 88, 98, 105, 107, 109, 109, 112, 122, 126, 133, 143, 151, 154, 164, 170, 172, 176, 182, 230, 248, 254, 267, 272, 278, 288, 312, 320, 322, 322, 340, 351, 355, 364, 366, 381, 417, 440, 442, 444, 474, 480, 583, 584, 602, 609, 611, 617, 641, 643, 654, 655, 664, 676], "ζ = 1/4*": [34, 40, 68, 70, 71, 77, 82, 92, 99, 101, 103, 106, 110, 117, 120, 124, 130, 138, 139, 149, 170, 175, 181, 187, 222, 245, 248, 254, 259, 268, 271, 291, 317, 322, 323, 325, 333, 351, 351, 353, 360, 378, 406, 419, 447, 447, 468, 472, 575, 587, 600, 606, 612, 624, 639, 644, 648, 648, 666, 672], "ζ = 1/2": [71, 71, 74, 74, 90, 90, 91, 91, 92, 92, 94, 94, 117, 117, 120, 120, 145, 145, 152, 152, 173, 173, 183, 183, 251, 251, 255, 255, 258, 258, 283, 283, 322, 322, 322, 322, 335, 335, 340, 340, 379, 379, 390, 390, 458, 458, 460, 460, 581, 581, 592, 592, 629, 629, 633, 633, 650, 650, 663, 663]}}, "density_of_states": {"bin_width_cm-1": 40, "percent_of_modes": [1, 6, 15, 11, 7, 2, 8, 5, 11, 4, 4, 5, 1, 0, 6, 9, 5]}, "mean_frequency_cm-1": 307, "mean_frequency_by_element_cm-1": {"La": 132, "Au": 153, "O": 417}, "debye_temperature_of_the_mean_frequency_K": 589, "widest_gap_cm-1": 65, "branch_groups": [{"branches": 48, "range_cm-1": [0, 494], "kinetic_energy_percent": {"O": 51, "La": 25, "Au": 24}}, {"branches": 12, "range_cm-1": [559, 682], "kinetic_energy_percent": {"O": 95}}], "zero_point_energy_meV_per_atom": 57.1, "vibrational_free_energy_meV_per_atom": {"50 K": 57, "100 K": 54, "200 K": 42, "298 K": 21, "600 K": -80, "1000 K": -270}, "vibrational_entropy_J_per_K_mol_atoms": {"50 K": 2.2, "100 K": 7.2, "200 K": 16.4, "298 K": 23.8, "600 K": 39.3, "1000 K": 51.5}, "isochoric_heat_capacity_J_per_K_mol_atoms": {"50 K": 4.6, "100 K": 10.0, "200 K": 16.7, "298 K": 20.1, "600 K": 23.5, "1000 K": 24.4}, "isochoric_specific_heat_at_298_K_J_per_g_K": 0.262, "mean_on_site_force_constant_N_per_m": {"La": 164, "Au": 473, "O": 188}, "rms_displacement_along_one_axis_at_298_K_Å": {"La": 0.072, "Au": 0.068, "O": 0.087}, "rms_displacement_along_one_axis_at_0_K_Å": {"La": 0.033, "Au": 0.029, "O": 0.056}, "rms_displacement_by_axis_at_298_K_Å": {"La": {"a": 0.071, "b": 0.076, "c": 0.068}, "Au": {"a": 0.077, "b": 0.066, "c": 0.059}, "O": {"a": 0.091, "b": 0.089, "c": 0.079}}}, "ground_state": {"method": "r²SCAN", "program": "dft", "energy_above_hull_meV_per_atom": 0, "magnetic_order": "none"}, "notes_on_the_results": {"notes": ["The zone's boundary is listed only where a wave doubles the cell. The softest mode there has 50% of its kinetic energy on Au, 38% on La and 12% on O, and moves the atoms mostly along a."]}, "run_times": {"this_property": ["r²SCAN single point (20 atoms, 96 k-points): 28 s on 4 vCPUs (AMD EPYC).", "r²SCAN single point, 77 runs: from 17 s (20 atoms, 96 k-points) to 71 s (40 atoms, 48 k-points) on 16 vCPUs (AMD EPYC), summing to 51 min.", "r²SCAN single point, 34 runs (80 atoms, 24 k-points): 83 s to 3.2 min each on 16 vCPUs (Intel Xeon), summing to 73 min.", "r²SCAN DFPT permittivity and Born charges with their ground state (20 atoms, 48 k-points, further k-points of its own for the field's response): 32 s on 16 vCPUs (AMD EPYC).", "phonopy, phonon spectrum and thermal properties from given force constants (20 atoms): 4 s on 4 vCPUs (AMD EPYC).", "phonopy, phonon density of states from given force constants (20 atoms): 2 s on 4 vCPUs (AMD EPYC).", "phonopy, phonon dispersion from given force constants (20 atoms): 2 s on 4 vCPUs (AMD EPYC).", "Together these used 33 vCPU-hours."]}}